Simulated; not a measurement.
{"formula": "Sr4MgAu", "space_group": "P2_1/m", "property": "Bader charges", "method": {"name": "r²SCAN, with Bader's analysis of the density", "program": "our DFT code", "known_error": "In our tests on over 100 crystals, our DFT code's and VASP's mean charges of an element differed by 0.01 e in the median, and by about 0.3 e at most, in perchlorates, where our DFT code's match a calculation with all the electrons."}, "notes": ["A Bader charge is not an oxidation state: in a salt it's usually smaller, and in an alloy it also counts how the atoms share the space.", "Our own script averages the atoms' charges, and gives any maximum of the density on a bond between two like atoms of a non-metal or metalloid to those atoms.", "The values leave out spin–orbit coupling."], "caution": "Some of these results are doubtful; see the notes after them.", "structure": {"cell": {"a": 6.389, "b": 8.218, "c": 9.465, "beta": 101.62}, "sites": [["Sr", "2e", 0.1192, 0.25, 0.0556], ["Sr", "2e", 0.7838, 0.25, 0.6376], ["Sr", "4f", 0.3403, 0.5145, 0.7611], ["Mg", "2e", 0.2212, 0.25, 0.4299], ["Au", "2e", 0.6111, 0.25, 0.9603]], "relaxed_in": "r²SCAN", "starting_structure": "a calculated one from the Alexandria database"}, "values": {"mean_charges_e": null}, "ground_state": {"method": "r²SCAN", "program": "our DFT code", "energy_above_hull_meV_per_atom": 67, "magnetic_order": "ferromagnetic", "kind_of_order_is_decided_in_this_method": false}, "notes_on_the_results": {"notes": ["A run for this analysis departs from the ground state's: a moment differs by 0.26 μB. So one of the two isn't converged, or they are in different states. For that reason its figures, which follow, don't count as the crystal's values.", "Bader charges, in e, as each element's mean: Sr +1.07, Mg −1.99 and Au −2.30.", "The atoms' regions have mean volumes, in Å³, of: Sr 28.8, Mg 72.2 and Au 55.9.", "The remaining notes are on the crystal's structure and ground state.", "The magnetic order is undecided, since no order with opposed spins was tried. DFT often gives a metal weak moments that the real one lacks, so this one's may not be real."]}, "run_times": {"this_property": ["Our DFT code, r²SCAN single point with Bader charges, 2 runs (12 atoms, 180 k-points, spin-polarised): 2.5 to 2.8 min each on 16 vCPUs (AMD EPYC)."]}}